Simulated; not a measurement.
{"formula": "Ni8P", "space_group": "I4/mmm", "property": "electric field gradients and quadrupole couplings", "method": {"name": "r²SCAN", "program": "our DFT code", "known_error": "In our tests on 74 crystals, none a known magnet or with a U, 83 quadrupole couplings lay typically 10% from the measured ones, but small ones can be far off, and in four salts with nearly degenerate d orbitals Fe's Mössbauer splittings were mostly 1.6 to 3 times too large."}, "notes": ["The gradients are for atoms at rest. Vzz is the tensor's principal value of largest size. A coupling is the size of eQVzz/h, for the isotope's tabulated quadrupole moment Q (Stone, IAEA, INDC(NDS)-0833, 2021). A site's number counts its element's sites in the structure's order.", "The gradients are those of the magnetic state, whose order, uneven filling of the orbitals or slight distortion can give a site a gradient or an asymmetry that the structure's symmetry forbids. Where it makes a site's atoms differ, the largest is given. An NQR line leaves out the hyperfine field of that order, which would split it.", "The remaining notes are on the crystal's structure and ground state.", "r²SCAN can give a metal moments that are too large, or that the real one lacks, and can choose the wrong order."], "caution": "Some of these results are doubtful; see the notes after them.", "values": {"sites": {"Ni1": {"Vzz_1e21_V_per_m2": 0.54, "asymmetry": 0.89, "Vzz_axis": "along c", "isotope": "61Ni", "quadrupole_coupling_size_MHz": 2.13, "highest_NQR_line_MHz": 1.2}, "Ni2": {"Vzz_1e21_V_per_m2": 1.01, "asymmetry": 0.44, "Vzz_axis": "at right angles to c (along its bonds to Ni and P)", "isotope": "61Ni", "quadrupole_coupling_size_MHz": 3.95, "highest_NQR_line_MHz": 2.03}, "P": {"Vzz_1e21_V_per_m2": -0.02}}}, "structure": {"cell": {"a": 7.321, "c": 3.498}, "sites": [["Ni", "8h", 0.3363, 0.3363, 0], ["Ni", "8i", 0.331, 0, 0], ["P", "2a", 0, 0, 0]], "relaxed_in": "r²SCAN", "starting_structure": "a calculated one from the Alexandria database"}, "ground_state": {"method": "r²SCAN", "program": "our DFT code", "energy_above_hull_meV_per_atom": 92, "magnetic_order": "ferromagnetic"}, "repeats": [{"of": "a calculation of field gradients", "report": ["Electric field gradients at Ni, by VASP in r²SCAN, for the crystal at rest. Vzz is the tensor's principal value of largest size, in 10²¹ V/m², and η its asymmetry. C_Q is the size of eQVzz/h, for ⁶¹Ni, which has spin 3/2 and Q = +162 mb. Every atom is held where it was in our DFT code's calculation of the field gradients.", "Ni1: Vzz = −0.71 at right angles to c and η = 0.85, so ⁶¹Ni has C_Q = 2.80 MHz and its NQR line at 1.56 MHz.", "Ni2: Vzz = +1.24 at right angles to c (along its bonds to Ni and P) and η = 0.31, so ⁶¹Ni has C_Q = 4.86 MHz and its NQR line at 2.47 MHz.", "Of these sites Ni2 counts, since its gradient is the largest.", "Vzz at other sites: P −0.04.", "In our tests in r²SCAN, gradients of over 10²¹ V/m² differed between the two codes by 2.5% in the median, and by 14% or more at one site in ten.", "The number of sites follows from the structure, which the repeat holds, so it isn't checked."]}], "notes_on_the_results": {"notes": ["By Löwdin's projections, Ni1's d orbitals hold 8.85 electrons, and dxy + dx²−y² − (dxz + dyz)/2 − dz² is −0.01, with z along the axis of Vzz; Ni2's d orbitals hold 8.83 electrons, and dxy + dx²−y² − (dxz + dyz)/2 − dz² is 0.00, with z along the axis of Vzz. These counts move charge from anions to cations, so they compare only between sites with like neighbours, and to about 0.03 electron. A positive imbalance makes Vzz more positive, but uneven p orbitals, which aren't counted, often outweigh it.", "The gradient at Ni1 and Ni2 is less sure than the known error says. In our repeats of gradients over 0.3 × 10²¹ V/m² that passed our other checks, our DFT code's and VASP's sizes differed by over a quarter at 17 of 48 sites of Ni and 12 of 44 of Ir, against 4% of all others.", "At P, a coarser mesh of k-points may change the gradient by up to a quarter, or by 0.04 × 10²¹ V/m² where it is small.", "At P the asymmetry comes out as 0.00. Only Vzz is given as a value, and it shows only that the gradient is near zero, since in a metal so small a one may be mostly the k-mesh's noise.", "Where the asymmetry is near 1, Vzz's sign and axis say little."]}, "run_times": {"this_property": ["Our DFT code, r²SCAN single point with electric field gradients, 2 runs (9 atoms, spin-polarised): 58 s (2,187 k-points) and 81 s (3,993 k-points) on 16 vCPUs (AMD EPYC).", "Our DFT code, r²SCAN single point (9 atoms, 1,029 k-points, spin-polarised): 1.7 min on 4 vCPUs (AMD EPYC).", "Together these used 44 vCPU-minutes."]}}